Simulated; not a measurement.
{"formula": "Cu2InO4", "space_group": "I4_1/a", "property": "refractive index and optical absorption", "method": {"name": "r²SCAN by independent particles, moved to HSE06's gap, without excitons, local fields, phonons or spin–orbit coupling", "program": "dft", "known_error": "We have no test on magnets, and in our tests on 54 other crystals with direct gaps over 1.2 eV, it missed the refractive index measured below the gap by 3% on average."}, "notes": ["Spin–orbit coupling, which is left out, may change the gap and this spectrum.", "HSE06 can hold up moments and open a false gap in a compound of more than divalent copper that is really a metal.", "The onsets share the error of HSE06's gap. In our tests on nine magnetic oxides of copper, HSE06's gap was always wider than the measured one, by 1.4 eV on average.", "Coordinates of k are in the reciprocal axes of the conventional cell.", "The remaining notes are on the crystal's structure and ground state.", "r²SCAN can choose the wrong magnetic order, or give one to a crystal that really has none."], "caution": "Some of these results are doubtful; see the notes after them.", "structure": {"origin_choice": 2, "cell": {"a": 5.503, "c": 9.536}, "sites": [["Cu", "8c", 0, 0, 0], ["In", "4b", 0, 0.25, 0.625], ["O", "16f", 0.1557, 0.0484, 0.8258]], "relaxed_in": "r²SCAN", "starting_structure": "a calculated one, made by putting other elements into a structure from the Materials Project or the Crystallography Open Database and relaxing it with the learned potential PET-OMat"}, "values": {"refractive_index_at_long_wavelengths": 2.76, "electronic_permittivity": 7.64, "refractive_index_at_589_nm": 3.1, "refractive_index_at_589_nm_by_polarisation": {"across c": 2.84, "along c": 3.56}, "birefringence_at_long_wavelengths": 0.587, "birefringence_at_589_nm": 1.155, "abbe_number": null, "onset_of_direct_absorption_at_1_per_μm_eV": 1.83, "onset_above_band_gap_eV": 0.1, "onset_of_direct_absorption_at_10_per_μm_eV": 1.88, "direct_absorption_at_589_nm_per_μm": 34, "efficiency_of_an_ideal_solar_cell_0.5_μm_thick_by_direct_absorption_percent": 23.7}, "ground_state": {"method": "r²SCAN", "program": "dft", "energy_above_hull_meV_per_atom": 2, "magnetic_order": "antiferromagnetic"}, "notes_on_the_results": {"notes": ["Every transition is moved up by 1.43 eV, which makes the least direct gap 1.83 eV, as in HSE06. The band gap in HSE06 is 1.74 eV, and without phonons nothing is absorbed between the two.", "The transition across r²SCAN's least direct gap, at a point near k = (0.27, 0.07, 0.81), is weak: its Kane energy 2|p|²/m is 0.05 eV, as a mean over polarisations (0.02 across c and 0.11 along c). No transition at that point up to 3.0 eV higher has a mean Kane energy of 1 eV. But absorption is strong just above that gap, so the transition across the least direct gap doesn't describe the edge.", "The polarisations' onsets lie close together: their spread, from where one reaches 1 per μm to where all do, is 0.05 eV.", "Up to 9 eV, the mean ε₂, smoothed, has peaks of 9.0 at 2.1 eV, 11 at 4.0 eV and 3.6 at 7.5 eV.", "Light of 589 nm lies above the direct gap, so the index there is the real part of a complex one, which we haven't tested and which can change fast with the wavelength. The mean index doesn't rise from 656 nm to 486, where it is 4.02 and 1.70, so it has no Abbe number.", "Sunlight (AM1.5G) offers 21.4 mA/cm² above the band gap of 1.74 eV, of which a film 500 nm thick on a mirror, with no reflection at its front, absorbs 18.0. With only the radiative loss of a perfect absorber with that gap, a film's efficiency would be 23.7%. That is as uncertain as the absorption near the edge.", "The shift exceeds the gap that it corrects, so the strength of the absorption near the edge is uncertain. Where that absorption is strong, the index is uncertain too, even at long wavelengths. In a magnet one shift for all transitions is crude, and those within an ion's own shell, which colour many such crystals, are missing. Its magnetic order, with its orbitals, has less symmetry than the given structure, and so adds to any difference between polarisations. Domains, or warmth, would average that part out.", "The order of its spins splits polarisations that the given structure makes alike, so the spread of the onsets is unsure, and the birefringence may owe something to that order.", "The remaining notes are on the crystal's structure and ground state.", "In its magnetic order, a distortion strains the crystal by up to 1.8% and shifts atoms by up to 0.04 Å, which is averaged out in the structure that is given.", "Without a U, the gap in r²SCAN of a compound with moments on an open d shell can be several times too narrow."]}, "run_times": {"this_property": ["HSE06 single point with band energies (14 atoms, 60 k-points, bands at 6 k-points, spin-polarised): 2.5 min on 16 vCPUs (AMD EPYC).", "r²SCAN single point with independent-particle optics, 2 runs (14 atoms, 256 k-points, spin-polarised): 44 s (1 k-point for the optics, 17 empty bands) and 15 min (36 empty bands) on 16 vCPUs (AMD EPYC).", "Together these used 5.0 vCPU-hours."]}}